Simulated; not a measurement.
{"series": "F atoms in place of O in amorphous In–Ga–Zn oxides with In:Ga = 5:1", "what_changes": "Zn's share of the cations, and the rate of cooling where the members' names differ in it", "about": "These values are gathered from the members' own records, and the series may have further members that aren't given here. A pair of members is compared in the methods that have both. The methods disagree on it if two put it in opposite orders, each by more than any stated margin, and it's otherwise too close to tell if one is within that margin. Signs are counted likewise. A percentage is null where the mean size is within the margin. Agreement between methods doesn't show that they're right.", "quantities": [{"quantity": "the mean over sites of the barrier of the lowest hop found at charge +1 (F moves to another place), in eV", "methods_and_checks": ["Plane-wave PAW DFT in our DFT code, in periodic amorphous cells of about 72 metal atoms that a learned potential quenched and r²SCAN relaxed. r²SCAN found the structures, and the hybrids are single points there. DD-PBE0 has 1/ε∞ of exact exchange, and HISS is a double range-separated hybrid. Each site is an O that was chosen at random, apart from its cell's others. \"HSE06, relaxed\" is no single point, but has each structure converged again in HSE06. At each charge DFT relaxed starting structures about the site. Where a first round of those gave a form of the wanted sort, with an even number of electrons, a learned potential proposed more. The lowest form of that sort was taken, which needn't be the lowest in the cell. Where hops were searched, it then settled, step by step, into any lower minimum that it reaches with its charge kept, either over less than 0.2 eV or, if that minimum is no hop away, by a way no higher than its lowest hop. The film wasn't annealed about it. At +1 it's the ion F⁻ at the chosen O's site, or within 2.5 Å of it. At −1, r²SCAN searched for a form that traps two further electrons on metals, of which one lies within 4.2 Å of that site or of the ion. Where there is none, or the level (+1/−1) lies over the conduction edge, it's a shallow donor as far as this search shows, and any such trap is at most metastable. Its starts had the ion at or beside its site, so that form and level are for an ion that has had no time to diffuse away. Parting into a neutral vacancy and a distant ion is often lower, and is estimated apart, where both were calculated. That adds the vacancy's formation energy to that of the added ion that is its cell's lowest in r²SCAN, with no interaction or barrier. Charge 0 wasn't searched, since all three traps of one electron that we tested gave it to the band in a larger cell. A hop moves the defect by over 1.5 Å, or changes which anions are bonded to each other. It keeps its charge all the way, and in r²SCAN has a barrier back of at least 0.15 eV. Ways on which the charge leaves for a band weren't aimed at, and don't count. A move of under 2.5 Å counts only if the ion both loses a metal and gains one. Changing places with an O was hardly searched. A hop may only cross the void that it's in, and leaving that can take several times as much, so the lowest doesn't show how mobile it is. Its hops were aimed at places between the film's atoms. Most leave its own site vacant, though an O may move in. Those by way of a second vacancy, which may be far lower, weren't searched. A hop's barrier is r²SCAN's highest saddle over the start, with no zero-point energy or correction for images. Where it has several, those within 0.1 eV of that one were tested too, and some lower ones, as where its prefactor is large. Its rate adds the waiting time over any of them that lengthens the wait by a quarter or more in some method. An untested one may still be the slowest. A rate is along that one way, and counts no time in any minimum but the start. A hop's end may fall further. A single hop may be undone, so these aren't the activation energies of diffusion. A hop is a site's lowest of its sort in r²SCAN, even where the defect would sooner ionise. A site has no value where none of that sort was converged, and may have none where its search suggests a lower one, so those that have one needn't be typical. Nor has it one in a method in which the hop is shallow, with a filled level at its start or a counted saddle over the conduction edge or within 0.3 eV of it. Of a site's hops that end with the same sort of bonds among anions, only the lowest counts, and none does where a lower way was left unjoined. Two sites that lead to one form and hop count once. The methods share their sites, so they can agree on a difference that is only the sites' scatter. At 14 sites of seven such defects in two compositions, r²SCAN's search was repeated with about twice the starts and paths. Two, of F and Cl in an O's place, found lower starts and hadn't ended. Of the others' 14 lowest barriers, eight stayed within 0.05 eV, and six fell, by 3 to 23%, so a lower hop is often missed. Converged again in cells four times as large, in r²SCAN at the lower cutoff, 13 barriers moved by 0.06 eV (root mean square; 4% of their mean), and one of them by about 20%. Another, which moves 26 atoms, didn't converge there. At the same structures, 94 r²SCAN barriers, none of them O₂'s, differed in VASP by 0.05 eV (root mean square; 4% of their mean), and the oxide ion's by 9%. Against the RPA at the same structures, 131 barriers of F, Cl, N₂ and the oxide ion differed by 8% in r²SCAN, 4% in HSE06, 5% in DD-PBE0 and 14% in HISS (root mean squares, over their mean of 1.3 eV). These defects' prefactors weren't tested, and nor was the harmonic approximation. We know of no measured barrier or rate that is surely this defect's, so these values are unchecked."], "members": [{"member": "In:Ga:Zn = 5:1:3, cooled at 10 K/ps", "note": "Over 10 of 12 sites, with a standard error of about 0.16.", "r²SCAN": 1.37, "HSE06": 1.44, "DD-PBE0": 1.45, "HISS": 1.58, "HSE06, relaxed": 1.44}, {"member": "In:Ga:Zn = 5:1:6, cooled at 10 K/ps", "note": "Over 13 of 14 sites, with a standard error of about 0.16.", "r²SCAN": 1.68, "HSE06": 1.73, "DD-PBE0": 1.74, "HISS": 1.78, "HSE06, relaxed": 1.73}], "agreement": {"margin": 0.23, "all methods": {"on_each_member's_sign": {"agree": 2, "disagree": 0}, "on_each_pair's_order": {"agree": 0, "disagree": 0, "too_close_to_tell": 1}}, "HSE06 against r²SCAN": {"on_each_member's_sign": {"agree": 2, "disagree": 0}, "on_each_pair's_order": {"agree": 1, "disagree": 0}, "mean_difference": 0.06, "mean_absolute_difference_as_percent_of_the_mean_size": 3.9, "mean_absolute_difference_in_changes_between_members_as_percent_of_their_mean_size": 6.5}, "DD-PBE0 against r²SCAN": {"on_each_member's_sign": {"agree": 2, "disagree": 0}, "on_each_pair's_order": {"agree": 1, "disagree": 0}, "mean_difference": 0.07, "mean_absolute_difference_as_percent_of_the_mean_size": 4.6, "mean_absolute_difference_in_changes_between_members_as_percent_of_their_mean_size": 6.5}, "HISS against r²SCAN": {"on_each_member's_sign": {"agree": 2, "disagree": 0}, "on_each_pair's_order": {"agree": 0, "disagree": 0, "too_close_to_tell": 1}, "mean_difference": 0.155, "mean_absolute_difference_as_percent_of_the_mean_size": 10.2, "mean_absolute_difference_in_changes_between_members_as_percent_of_their_mean_size": 35.5}, "HSE06, relaxed against r²SCAN": {"on_each_member's_sign": {"agree": 2, "disagree": 0}, "on_each_pair's_order": {"agree": 1, "disagree": 0}, "mean_difference": 0.06, "mean_absolute_difference_as_percent_of_the_mean_size": 3.9, "mean_absolute_difference_in_changes_between_members_as_percent_of_their_mean_size": 6.5}}}, {"quantity": "the mean over sites of log10 of the rate per second of the lowest hop found at charge +1 (F moves to another place), at 400 °C", "methods_and_checks": ["Plane-wave PAW DFT in our DFT code, in periodic amorphous cells of about 72 metal atoms that a learned potential quenched and r²SCAN relaxed. r²SCAN found the structures, and the hybrids are single points there. DD-PBE0 has 1/ε∞ of exact exchange, and HISS is a double range-separated hybrid. Each site is an O that was chosen at random, apart from its cell's others. \"HSE06, relaxed\" is no single point, but has each structure converged again in HSE06. At each charge DFT relaxed starting structures about the site. Where a first round of those gave a form of the wanted sort, with an even number of electrons, a learned potential proposed more. The lowest form of that sort was taken, which needn't be the lowest in the cell. Where hops were searched, it then settled, step by step, into any lower minimum that it reaches with its charge kept, either over less than 0.2 eV or, if that minimum is no hop away, by a way no higher than its lowest hop. The film wasn't annealed about it. At +1 it's the ion F⁻ at the chosen O's site, or within 2.5 Å of it. At −1, r²SCAN searched for a form that traps two further electrons on metals, of which one lies within 4.2 Å of that site or of the ion. Where there is none, or the level (+1/−1) lies over the conduction edge, it's a shallow donor as far as this search shows, and any such trap is at most metastable. Its starts had the ion at or beside its site, so that form and level are for an ion that has had no time to diffuse away. Parting into a neutral vacancy and a distant ion is often lower, and is estimated apart, where both were calculated. That adds the vacancy's formation energy to that of the added ion that is its cell's lowest in r²SCAN, with no interaction or barrier. Charge 0 wasn't searched, since all three traps of one electron that we tested gave it to the band in a larger cell. A hop moves the defect by over 1.5 Å, or changes which anions are bonded to each other. It keeps its charge all the way, and in r²SCAN has a barrier back of at least 0.15 eV. Ways on which the charge leaves for a band weren't aimed at, and don't count. A move of under 2.5 Å counts only if the ion both loses a metal and gains one. Changing places with an O was hardly searched. A hop may only cross the void that it's in, and leaving that can take several times as much, so the lowest doesn't show how mobile it is. Its hops were aimed at places between the film's atoms. Most leave its own site vacant, though an O may move in. Those by way of a second vacancy, which may be far lower, weren't searched. A hop's barrier is r²SCAN's highest saddle over the start, with no zero-point energy or correction for images. Where it has several, those within 0.1 eV of that one were tested too, and some lower ones, as where its prefactor is large. Its rate adds the waiting time over any of them that lengthens the wait by a quarter or more in some method. An untested one may still be the slowest. A rate is along that one way, and counts no time in any minimum but the start. A hop's end may fall further. A single hop may be undone, so these aren't the activation energies of diffusion. A hop is a site's lowest of its sort in r²SCAN, even where the defect would sooner ionise. A site has no value where none of that sort was converged, and may have none where its search suggests a lower one, so those that have one needn't be typical. Nor has it one in a method in which the hop is shallow, with a filled level at its start or a counted saddle over the conduction edge or within 0.3 eV of it. Of a site's hops that end with the same sort of bonds among anions, only the lowest counts, and none does where a lower way was left unjoined. Rates are from harmonic transition-state theory with quantum modes and no thermal expansion, times Skodje and Truhlar's tunnelling factor for a parabolic barrier. A prefactor is one saddle's rate divided by exp(−barrier/kT), so it includes the zero-point energy, which the barrier leaves out. Every method's rate has r²SCAN's prefactor, in which any other mode within 15 cm⁻¹ of zero counts as 15. Two sites that lead to one form and hop count once. The methods share their sites, so they can agree on a difference that is only the sites' scatter. At 14 sites of seven such defects in two compositions, r²SCAN's search was repeated with about twice the starts and paths. Two, of F and Cl in an O's place, found lower starts and hadn't ended. Of the others' 14 lowest barriers, eight stayed within 0.05 eV, and six fell, by 3 to 23%, so a lower hop is often missed. Converged again in cells four times as large, in r²SCAN at the lower cutoff, 13 barriers moved by 0.06 eV (root mean square; 4% of their mean), and one of them by about 20%. Another, which moves 26 atoms, didn't converge there. At the same structures, 94 r²SCAN barriers, none of them O₂'s, differed in VASP by 0.05 eV (root mean square; 4% of their mean), and the oxide ion's by 9%. Against the RPA at the same structures, 131 barriers of F, Cl, N₂ and the oxide ion differed by 8% in r²SCAN, 4% in HSE06, 5% in DD-PBE0 and 14% in HISS (root mean squares, over their mean of 1.3 eV). These defects' prefactors weren't tested, and nor was the harmonic approximation. We know of no measured barrier or rate that is surely this defect's, so these values are unchecked."], "members": [{"member": "In:Ga:Zn = 5:1:3, cooled at 10 K/ps", "note": "Over 10 of 12 sites, with a standard error of about 1.29.", "r²SCAN": 3.0, "HSE06": 2.4, "DD-PBE0": 2.4, "HISS": 1.4, "HSE06, relaxed": 2.5}, {"member": "In:Ga:Zn = 5:1:6, cooled at 10 K/ps", "note": "Over 13 of 14 sites, with a standard error of about 1.22.", "r²SCAN": 0.0, "HSE06": -0.4, "DD-PBE0": -0.4, "HISS": -0.8, "HSE06, relaxed": -0.4}], "agreement": {"margin": 1.82, "all methods": {"on_each_member's_sign": {"agree": 0, "disagree": 0, "too_close_to_tell": 2}, "on_each_pair's_order": {"agree": 1, "disagree": 0}}, "HSE06 against r²SCAN": {"on_each_member's_sign": {"agree": 1, "disagree": 0, "too_close_to_tell": 1}, "on_each_pair's_order": {"agree": 1, "disagree": 0}, "mean_difference": -0.5, "mean_absolute_difference_as_percent_of_the_mean_size": null, "mean_absolute_difference_in_changes_between_members_as_percent_of_their_mean_size": 6.7}, "DD-PBE0 against r²SCAN": {"on_each_member's_sign": {"agree": 1, "disagree": 0, "too_close_to_tell": 1}, "on_each_pair's_order": {"agree": 1, "disagree": 0}, "mean_difference": -0.5, "mean_absolute_difference_as_percent_of_the_mean_size": null, "mean_absolute_difference_in_changes_between_members_as_percent_of_their_mean_size": 6.7}, "HISS against r²SCAN": {"on_each_member's_sign": {"agree": 0, "disagree": 0, "too_close_to_tell": 2}, "on_each_pair's_order": {"agree": 1, "disagree": 0}, "mean_difference": -1.2, "mean_absolute_difference_as_percent_of_the_mean_size": null, "mean_absolute_difference_in_changes_between_members_as_percent_of_their_mean_size": 26.7}, "HSE06, relaxed against r²SCAN": {"on_each_member's_sign": {"agree": 1, "disagree": 0, "too_close_to_tell": 1}, "on_each_pair's_order": {"agree": 1, "disagree": 0}, "mean_difference": -0.45, "mean_absolute_difference_as_percent_of_the_mean_size": null, "mean_absolute_difference_in_changes_between_members_as_percent_of_their_mean_size": 3.3}}}, {"quantity": "the mean over sites of the formation energy at charge +1, in eV", "methods_and_checks": ["Plane-wave PAW DFT in our DFT code, in periodic amorphous cells of about 72 metal atoms that a learned potential quenched and r²SCAN relaxed. r²SCAN found the structures, and the hybrids are single points there. DD-PBE0 has 1/ε∞ of exact exchange, and HISS is a double range-separated hybrid. Each site is an O that was chosen at random, apart from its cell's others. \"HSE06, relaxed\" is no single point, but has each structure converged again in HSE06. At each charge DFT relaxed starting structures about the site. Where a first round of those gave a form of the wanted sort, with an even number of electrons, a learned potential proposed more. The lowest form of that sort was taken, which needn't be the lowest in the cell. Where hops were searched, it then settled, step by step, into any lower minimum that it reaches with its charge kept, either over less than 0.2 eV or, if that minimum is no hop away, by a way no higher than its lowest hop. The film wasn't annealed about it. At +1 it's the ion F⁻ at the chosen O's site, or within 2.5 Å of it. At −1, r²SCAN searched for a form that traps two further electrons on metals, of which one lies within 4.2 Å of that site or of the ion. Where there is none, or the level (+1/−1) lies over the conduction edge, it's a shallow donor as far as this search shows, and any such trap is at most metastable. Its starts had the ion at or beside its site, so that form and level are for an ion that has had no time to diffuse away. Parting into a neutral vacancy and a distant ion is often lower, and is estimated apart, where both were calculated. That adds the vacancy's formation energy to that of the added ion that is its cell's lowest in r²SCAN, with no interaction or barrier. Charge 0 wasn't searched, since all three traps of one electron that we tested gave it to the band in a larger cell. A formation energy has the Fermi level at the same method's conduction edge, counts F from ½F₂ and O from ½O₂ at rest, and has Kumagai and Oba's correction for a charge's images. A level (q/q′) is the Fermi level at which those charges' lowest forms tie. Unless they say otherwise, levels are counted from the same method's conduction edge in the perfect cell, with its atoms at rest, so a positive one is in the band. The valence edge is that cell's highest filled level, and a level under it means that the holes would rather be in the band. Two charges' forms may lie at different places, and what is calculated from both then includes the energy of that move. A site that has no such form, as one that traps nothing, has no value. Two sites that lead to one form count once. The methods share their sites, so they can agree on a difference that is only the sites' scatter. At 30 sites of ten such defects in three compositions, r²SCAN's search was repeated with up to twice the starts and other random shakes. Of their 55 forms, 51 kept their energy within 0.05 eV. The other four differed by 0.3 to 0.5 eV (20 to 35% of r²SCAN's mean gap), two each way, so a search can miss a lower form. The two that fell were among the five traps beside F or Cl, so the level (+1/−1) may well be too high, there by 0.15 eV. In cells four times as large, relaxed again in r²SCAN at the lower cutoff and with no new search, 55 formation energies moved by 0.13 eV, and 39 levels by 0.12 (root mean squares; both about 9% of that gap). Those of charged added O, of two holes and of two trapped electrons moved by up to 0.5. At the same structures, 16 r²SCAN levels differed in VASP by 0.04 eV, and 47 formation energies by 0.08 (root mean squares; 3 and 6% of that gap). From each method's conduction edge, 27 two-electron levels of added O, and of N, F or Cl in an O's place, lay on average 0.60 eV higher in r²SCAN than in the RPA with G₀W₀'s edge, and 0.42 higher in HSE06 (20 and 14% of G₀W₀'s gap). DD-PBE0's and HISS's differed from the RPA's by 2 and 4% of it (root mean squares). No energy or level of this defect in an amorphous film was compared with a measurement, so those and their trends with composition are unchecked. In crystals, the enthalpies of making ZnF₂ and GaF₃ from their metals' oxides and F₂, with O₂ given off, were compared with measured ones, at 298 K and with r²SCAN's harmonic modes. HSE06's were 2.5% off (0.05 eV for each F; a root mean square), within our bar of 0.2 eV, r²SCAN's and DD-PBE0's 3%, and HISS's 6%. In crystalline In₂O₃ and ZnO, r²SCAN's search found no form that traps further electrons. That agrees with measured films of In₂O₃ and (Mg,Zn)O, in which F is a shallow donor, though most of their F gives no carrier. HSE06's gap of amorphous InGaZnO₄ is 21% under measured ones, and DD-PBE0's and HISS's are 8 to 9% over."], "members": [{"member": "In:Ga:Zn = 5:1:3, cooled at 10 K/ps", "note": "Over 12 of 12 sites, with a standard error of about 0.11. At 2 of the 12 sites r²SCAN found no trap for further electrons at the defect. Hops were searched at 12 sites, which lets a form settle lower.", "r²SCAN": -1.45, "HSE06": -1.3, "DD-PBE0": -0.98, "HISS": -0.99, "HSE06, relaxed": -1.25}, {"member": "In:Ga:Zn = 5:1:6, cooled at 10 K/ps", "note": "Over 14 of 14 sites, with a standard error of about 0.08. At 1 of the 14 sites r²SCAN found no trap for further electrons at the defect. Hops were searched at 14 sites, which lets a form settle lower.", "r²SCAN": -1.55, "HSE06": -1.34, "DD-PBE0": -1.02, "HISS": -0.97, "HSE06, relaxed": -1.3}], "agreement": {"margin": 0.15, "all methods": {"on_each_member's_sign": {"agree": 2, "disagree": 0}, "on_each_pair's_order": {"agree": 0, "disagree": 0, "too_close_to_tell": 1}}, "HSE06 against r²SCAN": {"on_each_member's_sign": {"agree": 2, "disagree": 0}, "on_each_pair's_order": {"agree": 0, "disagree": 0, "too_close_to_tell": 1}, "mean_difference": 0.18, "mean_absolute_difference_as_percent_of_the_mean_size": 12.0, "mean_absolute_difference_in_changes_between_members_as_percent_of_their_mean_size": null}, "DD-PBE0 against r²SCAN": {"on_each_member's_sign": {"agree": 2, "disagree": 0}, "on_each_pair's_order": {"agree": 0, "disagree": 0, "too_close_to_tell": 1}, "mean_difference": 0.5, "mean_absolute_difference_as_percent_of_the_mean_size": 33.3, "mean_absolute_difference_in_changes_between_members_as_percent_of_their_mean_size": null}, "HISS against r²SCAN": {"on_each_member's_sign": {"agree": 2, "disagree": 0}, "on_each_pair's_order": {"agree": 0, "disagree": 0, "too_close_to_tell": 1}, "mean_difference": 0.52, "mean_absolute_difference_as_percent_of_the_mean_size": 34.7, "mean_absolute_difference_in_changes_between_members_as_percent_of_their_mean_size": null}, "HSE06, relaxed against r²SCAN": {"on_each_member's_sign": {"agree": 2, "disagree": 0}, "on_each_pair's_order": {"agree": 0, "disagree": 0, "too_close_to_tell": 1}, "mean_difference": 0.225, "mean_absolute_difference_as_percent_of_the_mean_size": 15.0, "mean_absolute_difference_in_changes_between_members_as_percent_of_their_mean_size": null}}}, {"quantity": "the mean over sites of the Fermi level at which the ion at charge +1 would take two electrons and part into a neutral vacancy and a distant ion, from the conduction edge, in eV", "methods_and_checks": ["Plane-wave PAW DFT in our DFT code, in periodic amorphous cells of about 72 metal atoms that a learned potential quenched and r²SCAN relaxed. r²SCAN found the structures, and the hybrids are single points there. DD-PBE0 has 1/ε∞ of exact exchange, and HISS is a double range-separated hybrid. Each site is an O that was chosen at random, apart from its cell's others. \"HSE06, relaxed\" is no single point, but has each structure converged again in HSE06. At each charge DFT relaxed starting structures about the site. Where a first round of those gave a form of the wanted sort, with an even number of electrons, a learned potential proposed more. The lowest form of that sort was taken, which needn't be the lowest in the cell. Where hops were searched, it then settled, step by step, into any lower minimum that it reaches with its charge kept, either over less than 0.2 eV or, if that minimum is no hop away, by a way no higher than its lowest hop. The film wasn't annealed about it. At +1 it's the ion F⁻ at the chosen O's site, or within 2.5 Å of it. At −1, r²SCAN searched for a form that traps two further electrons on metals, of which one lies within 4.2 Å of that site or of the ion. Where there is none, or the level (+1/−1) lies over the conduction edge, it's a shallow donor as far as this search shows, and any such trap is at most metastable. Its starts had the ion at or beside its site, so that form and level are for an ion that has had no time to diffuse away. Parting into a neutral vacancy and a distant ion is often lower, and is estimated apart, where both were calculated. That adds the vacancy's formation energy to that of the added ion that is its cell's lowest in r²SCAN, with no interaction or barrier. Charge 0 wasn't searched, since all three traps of one electron that we tested gave it to the band in a larger cell. A formation energy has the Fermi level at the same method's conduction edge, counts F from ½F₂ and O from ½O₂ at rest, and has Kumagai and Oba's correction for a charge's images. A level (q/q′) is the Fermi level at which those charges' lowest forms tie. Unless they say otherwise, levels are counted from the same method's conduction edge in the perfect cell, with its atoms at rest, so a positive one is in the band. The valence edge is that cell's highest filled level, and a level under it means that the holes would rather be in the band. Two charges' forms may lie at different places, and what is calculated from both then includes the energy of that move. A site that has no such form, as one that traps nothing, has no value. Two sites that lead to one form count once. The methods share their sites, so they can agree on a difference that is only the sites' scatter. At 30 sites of ten such defects in three compositions, r²SCAN's search was repeated with up to twice the starts and other random shakes. Of their 55 forms, 51 kept their energy within 0.05 eV. The other four differed by 0.3 to 0.5 eV (20 to 35% of r²SCAN's mean gap), two each way, so a search can miss a lower form. The two that fell were among the five traps beside F or Cl, so the level (+1/−1) may well be too high, there by 0.15 eV. In cells four times as large, relaxed again in r²SCAN at the lower cutoff and with no new search, 55 formation energies moved by 0.13 eV, and 39 levels by 0.12 (root mean squares; both about 9% of that gap). Those of charged added O, of two holes and of two trapped electrons moved by up to 0.5. At the same structures, 16 r²SCAN levels differed in VASP by 0.04 eV, and 47 formation energies by 0.08 (root mean squares; 3 and 6% of that gap). From each method's conduction edge, 27 two-electron levels of added O, and of N, F or Cl in an O's place, lay on average 0.60 eV higher in r²SCAN than in the RPA with G₀W₀'s edge, and 0.42 higher in HSE06 (20 and 14% of G₀W₀'s gap). DD-PBE0's and HISS's differed from the RPA's by 2 and 4% of it (root mean squares). No energy or level of this defect in an amorphous film was compared with a measurement, so those and their trends with composition are unchecked. In crystals, the enthalpies of making ZnF₂ and GaF₃ from their metals' oxides and F₂, with O₂ given off, were compared with measured ones, at 298 K and with r²SCAN's harmonic modes. HSE06's were 2.5% off (0.05 eV for each F; a root mean square), within our bar of 0.2 eV, r²SCAN's and DD-PBE0's 3%, and HISS's 6%. In crystalline In₂O₃ and ZnO, r²SCAN's search found no form that traps further electrons. That agrees with measured films of In₂O₃ and (Mg,Zn)O, in which F is a shallow donor, though most of their F gives no carrier. HSE06's gap of amorphous InGaZnO₄ is 21% under measured ones, and DD-PBE0's and HISS's are 8 to 9% over."], "members": [{"member": "In:Ga:Zn = 5:1:3, cooled at 10 K/ps", "note": "Over 8 of 12 sites, with a standard error of about 0.10. Those that have it needn't be typical. At 1 of the 8 the vacancy is shallow in r²SCAN. Hops were searched at 12 sites, which lets a form settle lower.", "r²SCAN": 1.06, "HSE06": 0.92, "DD-PBE0": 0.6, "HISS": 0.63, "HSE06, relaxed": 0.88}, {"member": "In:Ga:Zn = 5:1:6, cooled at 10 K/ps", "note": "Over 12 of 14 sites, with a standard error of about 0.08. At 2 of the 12 the vacancy is shallow in r²SCAN. Hops were searched at 14 sites, which lets a form settle lower.", "r²SCAN": 0.8, "HSE06": 0.61, "DD-PBE0": 0.29, "HISS": 0.3, "HSE06, relaxed": 0.57}], "agreement": {"margin": 0.14, "all methods": {"on_each_member's_sign": {"agree": 2, "disagree": 0}, "on_each_pair's_order": {"agree": 1, "disagree": 0}}, "HSE06 against r²SCAN": {"on_each_member's_sign": {"agree": 2, "disagree": 0}, "on_each_pair's_order": {"agree": 1, "disagree": 0}, "mean_difference": -0.165, "mean_absolute_difference_as_percent_of_the_mean_size": 17.7, "mean_absolute_difference_in_changes_between_members_as_percent_of_their_mean_size": 19.2}, "DD-PBE0 against r²SCAN": {"on_each_member's_sign": {"agree": 2, "disagree": 0}, "on_each_pair's_order": {"agree": 1, "disagree": 0}, "mean_difference": -0.485, "mean_absolute_difference_as_percent_of_the_mean_size": 52.2, "mean_absolute_difference_in_changes_between_members_as_percent_of_their_mean_size": 19.2}, "HISS against r²SCAN": {"on_each_member's_sign": {"agree": 2, "disagree": 0}, "on_each_pair's_order": {"agree": 1, "disagree": 0}, "mean_difference": -0.465, "mean_absolute_difference_as_percent_of_the_mean_size": 50.0, "mean_absolute_difference_in_changes_between_members_as_percent_of_their_mean_size": 26.9}, "HSE06, relaxed against r²SCAN": {"on_each_member's_sign": {"agree": 2, "disagree": 0}, "on_each_pair's_order": {"agree": 1, "disagree": 0}, "mean_difference": -0.205, "mean_absolute_difference_as_percent_of_the_mean_size": 22.0, "mean_absolute_difference_in_changes_between_members_as_percent_of_their_mean_size": 19.2}}}, {"quantity": "the mean over sites of the energy of filling the same site's vacancy from ½F₂, from charge 0 to +1, with electrons at the conduction edge, in eV", "methods_and_checks": ["Plane-wave PAW DFT in our DFT code, in periodic amorphous cells of about 72 metal atoms that a learned potential quenched and r²SCAN relaxed. r²SCAN found the structures, and the hybrids are single points there. DD-PBE0 has 1/ε∞ of exact exchange, and HISS is a double range-separated hybrid. Each site is an O that was chosen at random, apart from its cell's others. \"HSE06, relaxed\" is no single point, but has each structure converged again in HSE06. At each charge DFT relaxed starting structures about the site. Where a first round of those gave a form of the wanted sort, with an even number of electrons, a learned potential proposed more. The lowest form of that sort was taken, which needn't be the lowest in the cell. Where hops were searched, it then settled, step by step, into any lower minimum that it reaches with its charge kept, either over less than 0.2 eV or, if that minimum is no hop away, by a way no higher than its lowest hop. The film wasn't annealed about it. At +1 it's the ion F⁻ at the chosen O's site, or within 2.5 Å of it. At −1, r²SCAN searched for a form that traps two further electrons on metals, of which one lies within 4.2 Å of that site or of the ion. Where there is none, or the level (+1/−1) lies over the conduction edge, it's a shallow donor as far as this search shows, and any such trap is at most metastable. Its starts had the ion at or beside its site, so that form and level are for an ion that has had no time to diffuse away. Parting into a neutral vacancy and a distant ion is often lower, and is estimated apart, where both were calculated. That adds the vacancy's formation energy to that of the added ion that is its cell's lowest in r²SCAN, with no interaction or barrier. Charge 0 wasn't searched, since all three traps of one electron that we tested gave it to the band in a larger cell. A formation energy has the Fermi level at the same method's conduction edge, counts F from ½F₂ and O from ½O₂ at rest, and has Kumagai and Oba's correction for a charge's images. A level (q/q′) is the Fermi level at which those charges' lowest forms tie. Unless they say otherwise, levels are counted from the same method's conduction edge in the perfect cell, with its atoms at rest, so a positive one is in the band. The valence edge is that cell's highest filled level, and a level under it means that the holes would rather be in the band. Two charges' forms may lie at different places, and what is calculated from both then includes the energy of that move. A site that has no such form, as one that traps nothing, has no value. Two sites that lead to one form count once. The methods share their sites, so they can agree on a difference that is only the sites' scatter. At 30 sites of ten such defects in three compositions, r²SCAN's search was repeated with up to twice the starts and other random shakes. Of their 55 forms, 51 kept their energy within 0.05 eV. The other four differed by 0.3 to 0.5 eV (20 to 35% of r²SCAN's mean gap), two each way, so a search can miss a lower form. The two that fell were among the five traps beside F or Cl, so the level (+1/−1) may well be too high, there by 0.15 eV. In cells four times as large, relaxed again in r²SCAN at the lower cutoff and with no new search, 55 formation energies moved by 0.13 eV, and 39 levels by 0.12 (root mean squares; both about 9% of that gap). Those of charged added O, of two holes and of two trapped electrons moved by up to 0.5. At the same structures, 16 r²SCAN levels differed in VASP by 0.04 eV, and 47 formation energies by 0.08 (root mean squares; 3 and 6% of that gap). From each method's conduction edge, 27 two-electron levels of added O, and of N, F or Cl in an O's place, lay on average 0.60 eV higher in r²SCAN than in the RPA with G₀W₀'s edge, and 0.42 higher in HSE06 (20 and 14% of G₀W₀'s gap). DD-PBE0's and HISS's differed from the RPA's by 2 and 4% of it (root mean squares). No energy or level of this defect in an amorphous film was compared with a measurement, so those and their trends with composition are unchecked. In crystals, the enthalpies of making ZnF₂ and GaF₃ from their metals' oxides and F₂, with O₂ given off, were compared with measured ones, at 298 K and with r²SCAN's harmonic modes. HSE06's were 2.5% off (0.05 eV for each F; a root mean square), within our bar of 0.2 eV, r²SCAN's and DD-PBE0's 3%, and HISS's 6%. In crystalline In₂O₃ and ZnO, r²SCAN's search found no form that traps further electrons. That agrees with measured films of In₂O₃ and (Mg,Zn)O, in which F is a shallow donor, though most of their F gives no carrier. HSE06's gap of amorphous InGaZnO₄ is 21% under measured ones, and DD-PBE0's and HISS's are 8 to 9% over."], "members": [{"member": "In:Ga:Zn = 5:1:3, cooled at 10 K/ps", "note": "Over 8 of 12 sites, with a standard error of about 0.16. Those that have it needn't be typical. Hops were searched at 12 sites, which lets a form settle lower.", "r²SCAN": -5.15, "HSE06": -4.78, "DD-PBE0": -4.49, "HISS": -4.9, "HSE06, relaxed": -4.73}, {"member": "In:Ga:Zn = 5:1:6, cooled at 10 K/ps", "note": "Over 12 of 14 sites, with a standard error of about 0.14. Hops were searched at 14 sites, which lets a form settle lower.", "r²SCAN": -4.72, "HSE06": -4.3, "DD-PBE0": -4.01, "HISS": -4.37, "HSE06, relaxed": -4.26}], "agreement": {"margin": 0.22, "all methods": {"on_each_member's_sign": {"agree": 2, "disagree": 0}, "on_each_pair's_order": {"agree": 1, "disagree": 0}}, "HSE06 against r²SCAN": {"on_each_member's_sign": {"agree": 2, "disagree": 0}, "on_each_pair's_order": {"agree": 1, "disagree": 0}, "mean_difference": 0.395, "mean_absolute_difference_as_percent_of_the_mean_size": 8.0, "mean_absolute_difference_in_changes_between_members_as_percent_of_their_mean_size": 11.6}, "DD-PBE0 against r²SCAN": {"on_each_member's_sign": {"agree": 2, "disagree": 0}, "on_each_pair's_order": {"agree": 1, "disagree": 0}, "mean_difference": 0.685, "mean_absolute_difference_as_percent_of_the_mean_size": 13.9, "mean_absolute_difference_in_changes_between_members_as_percent_of_their_mean_size": 11.6}, "HISS against r²SCAN": {"on_each_member's_sign": {"agree": 2, "disagree": 0}, "on_each_pair's_order": {"agree": 1, "disagree": 0}, "mean_difference": 0.3, "mean_absolute_difference_as_percent_of_the_mean_size": 6.1, "mean_absolute_difference_in_changes_between_members_as_percent_of_their_mean_size": 23.3}, "HSE06, relaxed against r²SCAN": {"on_each_member's_sign": {"agree": 2, "disagree": 0}, "on_each_pair's_order": {"agree": 1, "disagree": 0}, "mean_difference": 0.44, "mean_absolute_difference_as_percent_of_the_mean_size": 8.9, "mean_absolute_difference_in_changes_between_members_as_percent_of_their_mean_size": 9.3}}}, {"quantity": "the mean over sites of the energy of filling the same site's vacancy from ½F₂, from charge +2 to +1, with electrons at the conduction edge, in eV", "methods_and_checks": ["Plane-wave PAW DFT in our DFT code, in periodic amorphous cells of about 72 metal atoms that a learned potential quenched and r²SCAN relaxed. r²SCAN found the structures, and the hybrids are single points there. DD-PBE0 has 1/ε∞ of exact exchange, and HISS is a double range-separated hybrid. Each site is an O that was chosen at random, apart from its cell's others. \"HSE06, relaxed\" is no single point, but has each structure converged again in HSE06. At each charge DFT relaxed starting structures about the site. Where a first round of those gave a form of the wanted sort, with an even number of electrons, a learned potential proposed more. The lowest form of that sort was taken, which needn't be the lowest in the cell. Where hops were searched, it then settled, step by step, into any lower minimum that it reaches with its charge kept, either over less than 0.2 eV or, if that minimum is no hop away, by a way no higher than its lowest hop. The film wasn't annealed about it. At +1 it's the ion F⁻ at the chosen O's site, or within 2.5 Å of it. At −1, r²SCAN searched for a form that traps two further electrons on metals, of which one lies within 4.2 Å of that site or of the ion. Where there is none, or the level (+1/−1) lies over the conduction edge, it's a shallow donor as far as this search shows, and any such trap is at most metastable. Its starts had the ion at or beside its site, so that form and level are for an ion that has had no time to diffuse away. Parting into a neutral vacancy and a distant ion is often lower, and is estimated apart, where both were calculated. That adds the vacancy's formation energy to that of the added ion that is its cell's lowest in r²SCAN, with no interaction or barrier. Charge 0 wasn't searched, since all three traps of one electron that we tested gave it to the band in a larger cell. A formation energy has the Fermi level at the same method's conduction edge, counts F from ½F₂ and O from ½O₂ at rest, and has Kumagai and Oba's correction for a charge's images. A level (q/q′) is the Fermi level at which those charges' lowest forms tie. Unless they say otherwise, levels are counted from the same method's conduction edge in the perfect cell, with its atoms at rest, so a positive one is in the band. The valence edge is that cell's highest filled level, and a level under it means that the holes would rather be in the band. Two charges' forms may lie at different places, and what is calculated from both then includes the energy of that move. A site that has no such form, as one that traps nothing, has no value. Two sites that lead to one form count once. The methods share their sites, so they can agree on a difference that is only the sites' scatter. At 30 sites of ten such defects in three compositions, r²SCAN's search was repeated with up to twice the starts and other random shakes. Of their 55 forms, 51 kept their energy within 0.05 eV. The other four differed by 0.3 to 0.5 eV (20 to 35% of r²SCAN's mean gap), two each way, so a search can miss a lower form. The two that fell were among the five traps beside F or Cl, so the level (+1/−1) may well be too high, there by 0.15 eV. In cells four times as large, relaxed again in r²SCAN at the lower cutoff and with no new search, 55 formation energies moved by 0.13 eV, and 39 levels by 0.12 (root mean squares; both about 9% of that gap). Those of charged added O, of two holes and of two trapped electrons moved by up to 0.5. At the same structures, 16 r²SCAN levels differed in VASP by 0.04 eV, and 47 formation energies by 0.08 (root mean squares; 3 and 6% of that gap). From each method's conduction edge, 27 two-electron levels of added O, and of N, F or Cl in an O's place, lay on average 0.60 eV higher in r²SCAN than in the RPA with G₀W₀'s edge, and 0.42 higher in HSE06 (20 and 14% of G₀W₀'s gap). DD-PBE0's and HISS's differed from the RPA's by 2 and 4% of it (root mean squares). No energy or level of this defect in an amorphous film was compared with a measurement, so those and their trends with composition are unchecked. In crystals, the enthalpies of making ZnF₂ and GaF₃ from their metals' oxides and F₂, with O₂ given off, were compared with measured ones, at 298 K and with r²SCAN's harmonic modes. HSE06's were 2.5% off (0.05 eV for each F; a root mean square), within our bar of 0.2 eV, r²SCAN's and DD-PBE0's 3%, and HISS's 6%. In crystalline In₂O₃ and ZnO, r²SCAN's search found no form that traps further electrons. That agrees with measured films of In₂O₃ and (Mg,Zn)O, in which F is a shallow donor, though most of their F gives no carrier. HSE06's gap of amorphous InGaZnO₄ is 21% under measured ones, and DD-PBE0's and HISS's are 8 to 9% over."], "members": [{"member": "In:Ga:Zn = 5:1:3, cooled at 10 K/ps", "note": "Over 8 of 12 sites, with a standard error of about 0.13. Those that have it needn't be typical. Hops were searched at 12 sites, which lets a form settle lower.", "r²SCAN": -4.13, "HSE06": -4.15, "DD-PBE0": -4.5, "HISS": -4.93, "HSE06, relaxed": -4.18}, {"member": "In:Ga:Zn = 5:1:6, cooled at 10 K/ps", "note": "Over 11 of 14 sites, with a standard error of about 0.13. Those that have it needn't be typical. Hops were searched at 14 sites, which lets a form settle lower.", "r²SCAN": -4.19, "HSE06": -4.19, "DD-PBE0": -4.54, "HISS": -4.89, "HSE06, relaxed": -4.22}], "agreement": {"margin": 0.19, "all methods": {"on_each_member's_sign": {"agree": 2, "disagree": 0}, "on_each_pair's_order": {"agree": 0, "disagree": 0, "too_close_to_tell": 1}}, "HSE06 against r²SCAN": {"on_each_member's_sign": {"agree": 2, "disagree": 0}, "on_each_pair's_order": {"agree": 0, "disagree": 0, "too_close_to_tell": 1}, "mean_difference": -0.01, "mean_absolute_difference_as_percent_of_the_mean_size": 0.2, "mean_absolute_difference_in_changes_between_members_as_percent_of_their_mean_size": null}, "DD-PBE0 against r²SCAN": {"on_each_member's_sign": {"agree": 2, "disagree": 0}, "on_each_pair's_order": {"agree": 0, "disagree": 0, "too_close_to_tell": 1}, "mean_difference": -0.36, "mean_absolute_difference_as_percent_of_the_mean_size": 8.7, "mean_absolute_difference_in_changes_between_members_as_percent_of_their_mean_size": null}, "HISS against r²SCAN": {"on_each_member's_sign": {"agree": 2, "disagree": 0}, "on_each_pair's_order": {"agree": 0, "disagree": 0, "too_close_to_tell": 1}, "mean_difference": -0.75, "mean_absolute_difference_as_percent_of_the_mean_size": 18.0, "mean_absolute_difference_in_changes_between_members_as_percent_of_their_mean_size": null}, "HSE06, relaxed against r²SCAN": {"on_each_member's_sign": {"agree": 2, "disagree": 0}, "on_each_pair's_order": {"agree": 0, "disagree": 0, "too_close_to_tell": 1}, "mean_difference": -0.04, "mean_absolute_difference_as_percent_of_the_mean_size": 1.0, "mean_absolute_difference_in_changes_between_members_as_percent_of_their_mean_size": null}}}, {"quantity": "the mean over sites of the level (+1/−1) from the conduction edge, in eV", "methods_and_checks": ["Plane-wave PAW DFT in our DFT code, in periodic amorphous cells of about 72 metal atoms that a learned potential quenched and r²SCAN relaxed. r²SCAN found the structures, and the hybrids are single points there. DD-PBE0 has 1/ε∞ of exact exchange, and HISS is a double range-separated hybrid. Each site is an O that was chosen at random, apart from its cell's others. \"HSE06, relaxed\" is no single point, but has each structure converged again in HSE06. At each charge DFT relaxed starting structures about the site. Where a first round of those gave a form of the wanted sort, with an even number of electrons, a learned potential proposed more. The lowest form of that sort was taken, which needn't be the lowest in the cell. Where hops were searched, it then settled, step by step, into any lower minimum that it reaches with its charge kept, either over less than 0.2 eV or, if that minimum is no hop away, by a way no higher than its lowest hop. The film wasn't annealed about it. At +1 it's the ion F⁻ at the chosen O's site, or within 2.5 Å of it. At −1, r²SCAN searched for a form that traps two further electrons on metals, of which one lies within 4.2 Å of that site or of the ion. Where there is none, or the level (+1/−1) lies over the conduction edge, it's a shallow donor as far as this search shows, and any such trap is at most metastable. Its starts had the ion at or beside its site, so that form and level are for an ion that has had no time to diffuse away. Parting into a neutral vacancy and a distant ion is often lower, and is estimated apart, where both were calculated. That adds the vacancy's formation energy to that of the added ion that is its cell's lowest in r²SCAN, with no interaction or barrier. Charge 0 wasn't searched, since all three traps of one electron that we tested gave it to the band in a larger cell. A formation energy has the Fermi level at the same method's conduction edge, counts F from ½F₂ and O from ½O₂ at rest, and has Kumagai and Oba's correction for a charge's images. A level (q/q′) is the Fermi level at which those charges' lowest forms tie. Unless they say otherwise, levels are counted from the same method's conduction edge in the perfect cell, with its atoms at rest, so a positive one is in the band. The valence edge is that cell's highest filled level, and a level under it means that the holes would rather be in the band. Two charges' forms may lie at different places, and what is calculated from both then includes the energy of that move. A site that has no such form, as one that traps nothing, has no value. Two sites that lead to one form count once. The methods share their sites, so they can agree on a difference that is only the sites' scatter. At 30 sites of ten such defects in three compositions, r²SCAN's search was repeated with up to twice the starts and other random shakes. Of their 55 forms, 51 kept their energy within 0.05 eV. The other four differed by 0.3 to 0.5 eV (20 to 35% of r²SCAN's mean gap), two each way, so a search can miss a lower form. The two that fell were among the five traps beside F or Cl, so the level (+1/−1) may well be too high, there by 0.15 eV. In cells four times as large, relaxed again in r²SCAN at the lower cutoff and with no new search, 55 formation energies moved by 0.13 eV, and 39 levels by 0.12 (root mean squares; both about 9% of that gap). Those of charged added O, of two holes and of two trapped electrons moved by up to 0.5. At the same structures, 16 r²SCAN levels differed in VASP by 0.04 eV, and 47 formation energies by 0.08 (root mean squares; 3 and 6% of that gap). From each method's conduction edge, 27 two-electron levels of added O, and of N, F or Cl in an O's place, lay on average 0.60 eV higher in r²SCAN than in the RPA with G₀W₀'s edge, and 0.42 higher in HSE06 (20 and 14% of G₀W₀'s gap). DD-PBE0's and HISS's differed from the RPA's by 2 and 4% of it (root mean squares). No energy or level of this defect in an amorphous film was compared with a measurement, so those and their trends with composition are unchecked. In crystals, the enthalpies of making ZnF₂ and GaF₃ from their metals' oxides and F₂, with O₂ given off, were compared with measured ones, at 298 K and with r²SCAN's harmonic modes. HSE06's were 2.5% off (0.05 eV for each F; a root mean square), within our bar of 0.2 eV, r²SCAN's and DD-PBE0's 3%, and HISS's 6%. In crystalline In₂O₃ and ZnO, r²SCAN's search found no form that traps further electrons. That agrees with measured films of In₂O₃ and (Mg,Zn)O, in which F is a shallow donor, though most of their F gives no carrier. HSE06's gap of amorphous InGaZnO₄ is 21% under measured ones, and DD-PBE0's and HISS's are 8 to 9% over."], "members": [{"member": "In:Ga:Zn = 5:1:3, cooled at 10 K/ps", "note": "Over 10 of 12 sites, with a standard error of about 0.08. It leaves out the 2 at which r²SCAN found no trap. At 10 of the 10 the trap is shallow in r²SCAN, and a larger cell may not hold it. Hops were searched at 12 sites, which lets a form settle lower.", "r²SCAN": 1.17, "HSE06": 1.04, "DD-PBE0": 0.73, "HISS": 0.81, "HSE06, relaxed": 1.0}, {"member": "In:Ga:Zn = 5:1:6, cooled at 10 K/ps", "note": "Over 13 of 14 sites, with a standard error of about 0.08. It leaves out the 1 at which r²SCAN found no trap. At 13 of the 13 the trap is shallow in r²SCAN, and a larger cell may not hold it. Hops were searched at 14 sites, which lets a form settle lower.", "r²SCAN": 1.1, "HSE06": 0.95, "DD-PBE0": 0.63, "HISS": 0.69, "HSE06, relaxed": 0.9}], "agreement": {"margin": 0.12, "all methods": {"on_each_member's_sign": {"agree": 2, "disagree": 0}, "on_each_pair's_order": {"agree": 0, "disagree": 0, "too_close_to_tell": 1}}, "HSE06 against r²SCAN": {"on_each_member's_sign": {"agree": 2, "disagree": 0}, "on_each_pair's_order": {"agree": 0, "disagree": 0, "too_close_to_tell": 1}, "mean_difference": -0.14, "mean_absolute_difference_as_percent_of_the_mean_size": 12.3, "mean_absolute_difference_in_changes_between_members_as_percent_of_their_mean_size": null}, "DD-PBE0 against r²SCAN": {"on_each_member's_sign": {"agree": 2, "disagree": 0}, "on_each_pair's_order": {"agree": 0, "disagree": 0, "too_close_to_tell": 1}, "mean_difference": -0.455, "mean_absolute_difference_as_percent_of_the_mean_size": 40.1, "mean_absolute_difference_in_changes_between_members_as_percent_of_their_mean_size": null}, "HISS against r²SCAN": {"on_each_member's_sign": {"agree": 2, "disagree": 0}, "on_each_pair's_order": {"agree": 0, "disagree": 0, "too_close_to_tell": 1}, "mean_difference": -0.385, "mean_absolute_difference_as_percent_of_the_mean_size": 33.9, "mean_absolute_difference_in_changes_between_members_as_percent_of_their_mean_size": null}, "HSE06, relaxed against r²SCAN": {"on_each_member's_sign": {"agree": 2, "disagree": 0}, "on_each_pair's_order": {"agree": 0, "disagree": 0, "too_close_to_tell": 1}, "mean_difference": -0.185, "mean_absolute_difference_as_percent_of_the_mean_size": 16.3, "mean_absolute_difference_in_changes_between_members_as_percent_of_their_mean_size": null}}}, {"quantity": "the mean over sites of the formation energy at charge −1, in eV", "methods_and_checks": ["Plane-wave PAW DFT in our DFT code, in periodic amorphous cells of about 72 metal atoms that a learned potential quenched and r²SCAN relaxed. r²SCAN found the structures, and the hybrids are single points there. DD-PBE0 has 1/ε∞ of exact exchange, and HISS is a double range-separated hybrid. Each site is an O that was chosen at random, apart from its cell's others. \"HSE06, relaxed\" is no single point, but has each structure converged again in HSE06. At each charge DFT relaxed starting structures about the site. Where a first round of those gave a form of the wanted sort, with an even number of electrons, a learned potential proposed more. The lowest form of that sort was taken, which needn't be the lowest in the cell. Where hops were searched, it then settled, step by step, into any lower minimum that it reaches with its charge kept, either over less than 0.2 eV or, if that minimum is no hop away, by a way no higher than its lowest hop. The film wasn't annealed about it. At +1 it's the ion F⁻ at the chosen O's site, or within 2.5 Å of it. At −1, r²SCAN searched for a form that traps two further electrons on metals, of which one lies within 4.2 Å of that site or of the ion. Where there is none, or the level (+1/−1) lies over the conduction edge, it's a shallow donor as far as this search shows, and any such trap is at most metastable. Its starts had the ion at or beside its site, so that form and level are for an ion that has had no time to diffuse away. Parting into a neutral vacancy and a distant ion is often lower, and is estimated apart, where both were calculated. That adds the vacancy's formation energy to that of the added ion that is its cell's lowest in r²SCAN, with no interaction or barrier. Charge 0 wasn't searched, since all three traps of one electron that we tested gave it to the band in a larger cell. A formation energy has the Fermi level at the same method's conduction edge, counts F from ½F₂ and O from ½O₂ at rest, and has Kumagai and Oba's correction for a charge's images. A level (q/q′) is the Fermi level at which those charges' lowest forms tie. Unless they say otherwise, levels are counted from the same method's conduction edge in the perfect cell, with its atoms at rest, so a positive one is in the band. The valence edge is that cell's highest filled level, and a level under it means that the holes would rather be in the band. Two charges' forms may lie at different places, and what is calculated from both then includes the energy of that move. A site that has no such form, as one that traps nothing, has no value. Two sites that lead to one form count once. The methods share their sites, so they can agree on a difference that is only the sites' scatter. At 30 sites of ten such defects in three compositions, r²SCAN's search was repeated with up to twice the starts and other random shakes. Of their 55 forms, 51 kept their energy within 0.05 eV. The other four differed by 0.3 to 0.5 eV (20 to 35% of r²SCAN's mean gap), two each way, so a search can miss a lower form. The two that fell were among the five traps beside F or Cl, so the level (+1/−1) may well be too high, there by 0.15 eV. In cells four times as large, relaxed again in r²SCAN at the lower cutoff and with no new search, 55 formation energies moved by 0.13 eV, and 39 levels by 0.12 (root mean squares; both about 9% of that gap). Those of charged added O, of two holes and of two trapped electrons moved by up to 0.5. At the same structures, 16 r²SCAN levels differed in VASP by 0.04 eV, and 47 formation energies by 0.08 (root mean squares; 3 and 6% of that gap). From each method's conduction edge, 27 two-electron levels of added O, and of N, F or Cl in an O's place, lay on average 0.60 eV higher in r²SCAN than in the RPA with G₀W₀'s edge, and 0.42 higher in HSE06 (20 and 14% of G₀W₀'s gap). DD-PBE0's and HISS's differed from the RPA's by 2 and 4% of it (root mean squares). No energy or level of this defect in an amorphous film was compared with a measurement, so those and their trends with composition are unchecked. In crystals, the enthalpies of making ZnF₂ and GaF₃ from their metals' oxides and F₂, with O₂ given off, were compared with measured ones, at 298 K and with r²SCAN's harmonic modes. HSE06's were 2.5% off (0.05 eV for each F; a root mean square), within our bar of 0.2 eV, r²SCAN's and DD-PBE0's 3%, and HISS's 6%. In crystalline In₂O₃ and ZnO, r²SCAN's search found no form that traps further electrons. That agrees with measured films of In₂O₃ and (Mg,Zn)O, in which F is a shallow donor, though most of their F gives no carrier. HSE06's gap of amorphous InGaZnO₄ is 21% under measured ones, and DD-PBE0's and HISS's are 8 to 9% over."], "members": [{"member": "In:Ga:Zn = 5:1:3, cooled at 10 K/ps", "note": "Over 10 of 12 sites, with a standard error of about 0.22. At 2 of the 12 sites r²SCAN found no trap for further electrons at the defect. At 10 of the 10 the trap is shallow in r²SCAN, and a larger cell may not hold it. Hops were searched at 12 sites, which lets a form settle lower.", "r²SCAN": 1.0, "HSE06": 0.89, "DD-PBE0": 0.58, "HISS": 0.74, "HSE06, relaxed": 0.84}, {"member": "In:Ga:Zn = 5:1:6, cooled at 10 K/ps", "note": "Over 13 of 14 sites, with a standard error of about 0.17. At 1 of the 14 sites r²SCAN found no trap for further electrons at the defect. At 13 of the 13 the trap is shallow in r²SCAN, and a larger cell may not hold it. Hops were searched at 14 sites, which lets a form settle lower.", "r²SCAN": 0.67, "HSE06": 0.57, "DD-PBE0": 0.26, "HISS": 0.43, "HSE06, relaxed": 0.52}], "agreement": {"margin": 0.31, "all methods": {"on_each_member's_sign": {"agree": 1, "disagree": 0, "too_close_to_tell": 1}, "on_each_pair's_order": {"agree": 0, "disagree": 0, "too_close_to_tell": 1}}, "HSE06 against r²SCAN": {"on_each_member's_sign": {"agree": 2, "disagree": 0}, "on_each_pair's_order": {"agree": 1, "disagree": 0}, "mean_difference": -0.105, "mean_absolute_difference_as_percent_of_the_mean_size": 12.6, "mean_absolute_difference_in_changes_between_members_as_percent_of_their_mean_size": 3.0}, "DD-PBE0 against r²SCAN": {"on_each_member's_sign": {"agree": 1, "disagree": 0, "too_close_to_tell": 1}, "on_each_pair's_order": {"agree": 1, "disagree": 0}, "mean_difference": -0.415, "mean_absolute_difference_as_percent_of_the_mean_size": 49.7, "mean_absolute_difference_in_changes_between_members_as_percent_of_their_mean_size": 3.0}, "HISS against r²SCAN": {"on_each_member's_sign": {"agree": 2, "disagree": 0}, "on_each_pair's_order": {"agree": 0, "disagree": 0, "too_close_to_tell": 1}, "mean_difference": -0.25, "mean_absolute_difference_as_percent_of_the_mean_size": 29.9, "mean_absolute_difference_in_changes_between_members_as_percent_of_their_mean_size": 6.1}, "HSE06, relaxed against r²SCAN": {"on_each_member's_sign": {"agree": 2, "disagree": 0}, "on_each_pair's_order": {"agree": 1, "disagree": 0}, "mean_difference": -0.155, "mean_absolute_difference_as_percent_of_the_mean_size": 18.6, "mean_absolute_difference_in_changes_between_members_as_percent_of_their_mean_size": 3.0}}}]}